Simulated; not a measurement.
{"formula": "V3Co4Zn", "space_group": "P4/mmm", "property": "electric field gradients and quadrupole couplings", "method": {"name": "r²SCAN", "program": "dft", "known_error": "In our tests on 74 crystals, none a known magnet or with a U, 83 quadrupole couplings lay typically 10% from the measured ones, but small ones can be far off, and in four salts with nearly degenerate d orbitals Fe's Mössbauer splittings were mostly 1.6 to 3 times too large."}, "notes": ["The gradients are for atoms at rest. Vzz is the tensor's principal value of largest size. A coupling is the size of eQVzz/h, for the isotope's tabulated quadrupole moment Q (Stone, IAEA, INDC(NDS)-0833, 2021). A site's number counts its element's sites in the structure's order.", "The gradients are those of the magnetic state, whose order, uneven filling of the orbitals or slight distortion can give a site a gradient or an asymmetry that the structure's symmetry forbids. Where it makes a site's atoms differ, the largest is given. An NQR line leaves out the hyperfine field of that order, which would split it.", "The remaining notes are on the crystal's structure and ground state.", "r²SCAN puts the magnetic metals Cr, Fe and Co too low in energy beside many of their compounds, so one that has been made can seem unstable, most of all where that element is among its competing phases.", "r²SCAN can give a metal moments that are too large, or that the real one lacks, and can choose the wrong order."], "caution": "Some of these results are doubtful; see the notes after them.", "structure": {"cell": {"a": 4.068, "c": 5.72}, "sites": [["V", "1a", 0, 0, 0], ["V", "1b", 0, 0, 0.5], ["V", "1c", 0.5, 0.5, 0], ["Co", "4i", 0, 0.5, 0.2436], ["Zn", "1d", 0.5, 0.5, 0.5]], "relaxed_in": "r²SCAN", "starting_structure": "a calculated one from the Alexandria database"}, "values": {"sites": {"V1": {"Vzz_1e21_V_per_m2": -0.8, "asymmetry": 0.0, "Vzz_axis": "along c", "isotope": "51V", "quadrupole_coupling_size_MHz": 1.01, "highest_NQR_line_MHz": 0.217}, "V2": {"Vzz_1e21_V_per_m2": -3.88, "asymmetry": 0.0, "Vzz_axis": "along c", "isotope": "51V", "quadrupole_coupling_size_MHz": 4.88, "highest_NQR_line_MHz": 1.05}, "V3": {"Vzz_1e21_V_per_m2": 4.07, "asymmetry": 0.0, "Vzz_axis": "along c", "isotope": "51V", "quadrupole_coupling_size_MHz": 5.11, "highest_NQR_line_MHz": 1.1}, "Co": {"Vzz_1e21_V_per_m2": -0.63, "asymmetry": 0.76, "isotope": "59Co", "quadrupole_coupling_size_MHz": 6.43, "highest_NQR_line_MHz": 1.29}, "Zn": {"Vzz_1e21_V_per_m2": 0.02}}}, "ground_state": {"method": "r²SCAN", "program": "dft", "energy_above_hull_meV_per_atom": 44, "magnetic_order": "ferromagnetic"}, "notes_on_the_results": {"notes": ["By Löwdin's projections, V1's d orbitals hold 3.98 electrons, and dxy + dx²−y² − (dxz + dyz)/2 − dz² is −0.11, with z along the axis of Vzz; V2's d orbitals hold 4.04 electrons, and dxy + dx²−y² − (dxz + dyz)/2 − dz² is −0.15, with z along the axis of Vzz; V3's d orbitals hold 4.04 electrons, and dxy + dx²−y² − (dxz + dyz)/2 − dz² is +0.16, with z along the axis of Vzz. These counts move charge from anions to cations, so they compare only between sites with like neighbours, and to about 0.03 electron. A positive imbalance makes Vzz more positive, but uneven p orbitals, which aren't counted, often outweigh it.", "At Co and Zn, a coarser mesh of k-points may change the gradient by up to a quarter, or by 0.04 × 10²¹ V/m² where it is small.", "At Zn the asymmetry comes out as 0.00, and 67Zn's coupling and highest NQR line as 0.071 and 0.021 MHz. Only Vzz is given as a value, and it shows only that the gradient is near zero, since in a metal so small a one may be mostly the k-mesh's noise."]}, "run_times": {"this_property": ["r²SCAN single point with electric field gradients, 2 runs (8 atoms, spin-polarised): 39 s (1,936 k-points) and 46 s (3,920 k-points) on 16 vCPUs.", "r²SCAN single point (8 atoms, 864 k-points, spin-polarised): 2.8 min on 4 vCPUs (Intel Xeon).", "Together these used 34 vCPU-minutes."]}}